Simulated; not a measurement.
{"formula": "Zr2VAgN", "space_group": "P4/mmm", "property": "orbital make-up of the electronic states", "method": {"name": "r²SCAN, with Löwdin's projections of the states", "program": "our DFT code", "known_error": "In our tests on 61 crystals, our DFT code and VASP agreed within 0.05 eV on a centre and 1 point on a share nine times in ten, but another choice of orbitals often changes a share by 10 to 60% of itself, and typically moves a centre by 0.1 eV, or by 0.3 for an early metal's d and 0.7 for a metal's p."}, "notes": ["Our DFT code projects the states on free atoms' orbitals, made orthogonal by Löwdin's method, and our own script averages over energy, so counts and shares are approximate.", "A shell's centre is the mean energy of the middle 80% of its filled states, over all its element's atoms, and its marks are the means around their 10% and 90% points. Its count includes its share of the bonds, so a formally empty shell has one too.", "What a shell has below the lowest energy that is counted, as in the 2s bands of N, O and F, is left out, so its count can be short.", "Energies are from the Fermi level, and states are counted down to −12 eV. A shell may have gaps between its marks, so its centre is a mean and needn't be a level. Weight in a distant band can pull a mark far out, and the centre too.", "Densities of states are of both spins, and are converged to about 5%, except beside narrow peaks and in dips. Those at the Fermi level are averaged over about 0.1 eV, so beside a steep edge they take in its tail.", "The rest of the states lies in shells that aren't named, such as most elements' outer s, or in no orbital, as between the atoms. Most metals' empty p shells aren't projected on, so their neighbours' counts and shares take in part of that weight.", "The remaining notes are on the crystal's structure and ground state.", "r²SCAN can give a metal moments that are too large, or that the real one lacks, and can choose the wrong order."], "structure": {"cell": {"a": 4.489, "c": 4.008}, "sites": [["Zr", "2e", 0, 0.5, 0.5], ["V", "1a", 0, 0, 0], ["Ag", "1c", 0.5, 0.5, 0], ["N", "1b", 0, 0, 0.5]], "relaxed_in": "r²SCAN", "starting_structure": "a calculated one from the Alexandria database"}, "values": {"filled_shells": {"Zr 4d": {"electrons_per_atom": 2.9, "centre_eV": -2.29, "lower_mark_eV": -5.7, "upper_mark_eV": -0.4}, "V 3d": {"electrons_per_atom": 3.7, "centre_eV": -1.68, "lower_mark_eV": -5.1, "upper_mark_eV": -0.6}, "Ag 4d": {"electrons_per_atom": 9.7, "centre_eV": -5.25, "lower_mark_eV": -5.6, "upper_mark_eV": -4.6}, "N 2p": {"electrons_per_atom": 4.1, "centre_eV": -5.21, "lower_mark_eV": -6.5, "upper_mark_eV": -3.7}}, "states_at_the_fermi_level_per_eV_per_atom": 0.54, "mean_states_per_eV_per_atom_in_ranges_from_the_fermi_level": {"−1.5 to 0 eV": 0.82, "−0.3 to 0 eV": 0.5, "0 to 0.3 eV": 0.53, "0 to 1.5 eV": 0.62}, "shares_at_the_fermi_level_percent": {"Zr 4d": 61, "V 3d": 21, "Ag 4d": 5, "N 2p": 2, "the rest": 11}, "states_at_the_fermi_level_per_eV_per_atom_of_its_element": {"Zr 4d": 0.82, "V 3d": 0.57, "Ag 4d": 0.13, "N 2p": 0.04}}, "ground_state": {"method": "r²SCAN", "program": "our DFT code", "energy_above_hull_meV_per_atom": 56, "magnetic_order": "antiferromagnetic"}, "notes_on_the_results": {"notes": ["Within 1.5 eV of the Fermi level the density of states, per eV and atom and averaged over about 0.1 eV, is highest (1.28) at −1.20 eV. It stays above half of that from −1.83 to −0.58 eV, which reaches beyond those 1.5 eV. Within 1.5 eV of the Fermi level it is lowest (0.34) at −0.35 eV."]}, "run_times": {"this_property": ["Our DFT code, r²SCAN single point with density of states (10 atoms, 320 k-points, 1,800-point k-mesh for the density of states, spin-polarised): 24 s on 16 vCPUs (AMD EPYC)."]}}